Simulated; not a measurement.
{"formula": "Cs2SnI6", "space_group": "Fm-3m", "property": "electronic permittivity and Born charges", "method": {"name": "HSE06 perturbation theory, with the ions held, on the structure from r²SCAN+rVV10", "program": "dft", "known_error": "In our tests of HSE06 on 19 crystals without moments, the electronic permittivity was typically 2% from the measured one, and at worst 35% too low."}, "notes": ["The indices and the reflectance, at normal incidence, hold well below the gap and above the vibrations, and the polarisability is by Clausius and Mossotti's relation.", "Tensors have x along a and y in the plane of a and b, and a Born tensor is that of the atom at its site's listed position, with a row for each direction of the field.", "The structure's stability wasn't tested in HSE06.", "The values leave out spin–orbit coupling."], "caution": "Some of these results are doubtful; see the notes after them.", "structure": {"cell": {"a": 11.613}, "sites": [["Cs", "8c", 0.25, 0.25, 0.25], ["Sn", "4a", 0, 0, 0], ["I", "24e", 0.2474, 0, 0]], "relaxed_in": "r²SCAN+rVV10", "starting_structure": "a measured one from the Crystallography Open Database"}, "values": {"electronic_permittivity": 4.31, "refractive_index": 2.08, "principal_refractive_indices": [2.076, 2.076, 2.076], "birefringence": 0.0, "reflectance_below_the_gap": 0.122, "electronic_polarisability_Å3_per_formula_unit": 49.0, "electronic_permittivity_tensor": [[4.31, 0, 0], [0, 4.31, 0], [0, 0, 4.31]], "born_charges_e": [{"site": "Cs", "mean": 1.38}, {"site": "Sn", "mean": 3.8}, {"site": "I", "mean": -1.09, "tensor": [[-1.93, 0, 0], [0, -0.67, 0], [0, 0, -0.67]]}]}, "ground_state": {"method": "r²SCAN+rVV10", "program": "dft", "energy_above_hull_meV_per_atom": 0, "magnetic_order": "none"}, "notes_on_the_results": {"notes": ["The DFT code puts the error of ε∞ from its k-points at 0.066, or 1.5% of its mean, which is within the 5% that we allow.", "Where the gap without exact exchange is narrow or closed, as it is here, HSE06's electronic permittivity can be far off.", "The remaining notes are on the crystal's structure and ground state.", "In r²SCAN+rVV10, a gap as narrow as this crystal's is often half the real one, or less."]}, "run_times": {"this_property": ["HSE06 single point (9 atoms, 3×3×3 k-mesh): 7 s on 16 vCPUs (AMD EPYC).", "HSE06 DFPT permittivity and Born charges with their ground state (9 atoms, 3×3×3 k-mesh, 6×6×6 k-mesh for the field's response in a reduced basis, 2×2×2 k-mesh for the exact exchange in that response): 6.4 min on 32 vCPUs (Intel Xeon).", "Together these used 3.5 vCPU-hours."]}}